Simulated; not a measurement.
{"formula": "GdInO3", "space_group": "P6_3cm", "property": "Raman spectrum", "method": {"name": "harmonic modes at Γ, from force constants by displacements in r²SCAN, and Born charges and Raman tensors by perturbation theory in PBEsol, with Placzek's formula for a powder's areas at 532 nm and 300 K, off resonance", "program": "The DFT code, with our own scripts for the modes, their symmetries and their areas", "known_error": "In our tests on 11 magnets with a gap, ten of them with a U, half of 62 measured Raman lines were met within 1.2%, and nine in ten within 3.8%."}, "notes": ["Strongest means of largest area. Widths aren't calculated, and a narrow line may stand taller.", "At third order the DFT code takes a magnet only in a GGA without a U, whose gap is usually far too narrow, and the response may then be several times too large. So the lines' areas, the permittivity and any longitudinal frequency are unsettled, and nothing that rests on them counts as a value.", "Only a few kinds of bond are examined in naming a mode's motion, so it may also stretch others.", "Polar modes are given at their transverse frequencies, with only the Raman area that is scattered within about 15 cm⁻¹ of those. Their longitudinal and oblique waves scatter at other frequencies, and are left out of the lines, the total and the shares.", "Scattering by magnons is left out.", "The remaining notes are on the crystal's structure and ground state.", "The gap of an oxide of Zn, Cd, In or tetravalent Sn in r²SCAN is often half the real one.", "r²SCAN can choose the wrong magnetic order, or give one to a crystal that really has none."], "caution": "Some of these results are doubtful; see the notes after them.", "values": {"lines_allowed_by_symmetry": 38, "strongest_line_cm-1": null, "strongest_line_percent_of_area": null, "strongest_line_efficiency_1e-9_per_cm_per_sr": null, "total_efficiency_1e-9_per_cm_per_sr": null, "lines": [{"frequency_cm-1": 64, "symmetry": "E2", "area_percent_of_strongest": null, "kinetic_energy_and_motion": "Gd 82%"}, {"frequency_cm-1": 80, "symmetry": "E2", "area_percent_of_strongest": null, "kinetic_energy_and_motion": "In 83%"}, {"frequency_cm-1": 97, "symmetry": "E1", "area_percent_of_strongest": null, "kinetic_energy_and_motion": "In 54%, Gd 40%"}, {"frequency_cm-1": 115, "symmetry": "A1", "area_percent_of_strongest": null, "kinetic_energy_and_motion": "Gd 97%"}, {"frequency_cm-1": 135, "symmetry": "E2", "area_percent_of_strongest": null, "kinetic_energy_and_motion": "Gd 50%, In 45%"}, {"frequency_cm-1": 138, "symmetry": "E1", "area_percent_of_strongest": null, "kinetic_energy_and_motion": "Gd 53%, In 42%"}, {"frequency_cm-1": 142, "symmetry": "E1", "area_percent_of_strongest": null, "kinetic_energy_and_motion": "In 77%, Gd 16%"}, {"frequency_cm-1": 142, "symmetry": "E2", "area_percent_of_strongest": null, "kinetic_energy_and_motion": "In 72%, Gd 20%"}, {"frequency_cm-1": 165, "symmetry": "E1", "area_percent_of_strongest": null, "kinetic_energy_and_motion": "Gd 83%, In 15%"}, {"frequency_cm-1": 168, "symmetry": "E2", "area_percent_of_strongest": null, "kinetic_energy_and_motion": "Gd 84%"}, {"frequency_cm-1": 189, "symmetry": "A1", "area_percent_of_strongest": null, "kinetic_energy_and_motion": "Gd 39%, O 33%, In 29%"}, {"frequency_cm-1": 197, "symmetry": "E2", "area_percent_of_strongest": null, "kinetic_energy_and_motion": "In 49%, Gd 45%"}, {"frequency_cm-1": 199, "symmetry": "E1", "area_percent_of_strongest": null, "kinetic_energy_and_motion": "Gd 47%, In 47%"}, {"frequency_cm-1": 203, "symmetry": "A1", "area_percent_of_strongest": null, "kinetic_energy_and_motion": "In 87%"}, {"frequency_cm-1": 234, "symmetry": "A1", "area_percent_of_strongest": null, "kinetic_energy_and_motion": "O 83%"}, {"frequency_cm-1": 273, "symmetry": "E1", "area_percent_of_strongest": null, "kinetic_energy_and_motion": "O 88%"}, {"frequency_cm-1": 274, "symmetry": "E2", "area_percent_of_strongest": null, "kinetic_energy_and_motion": "O 91%"}, {"frequency_cm-1": 314, "symmetry": "E1", "area_percent_of_strongest": null, "kinetic_energy_and_motion": "O 95%"}, {"frequency_cm-1": 319, "symmetry": "A1", "area_percent_of_strongest": null, "kinetic_energy_and_motion": "O 66%, In 31%"}, {"frequency_cm-1": 319, "symmetry": "E2", "area_percent_of_strongest": null, "kinetic_energy_and_motion": "O 96%"}, {"frequency_cm-1": 347, "symmetry": "E2", "area_percent_of_strongest": null, "kinetic_energy_and_motion": "O 97%"}, {"frequency_cm-1": 353, "symmetry": "E1", "area_percent_of_strongest": null, "kinetic_energy_and_motion": "O 99%"}, {"frequency_cm-1": 366, "symmetry": "E2", "area_percent_of_strongest": null, "kinetic_energy_and_motion": "O 97%"}, {"frequency_cm-1": 367, "symmetry": "E1", "area_percent_of_strongest": null, "kinetic_energy_and_motion": "O 98%"}, {"frequency_cm-1": 369, "symmetry": "A1", "area_percent_of_strongest": null, "kinetic_energy_and_motion": "O 98%"}, {"frequency_cm-1": 399, "symmetry": "E2", "area_percent_of_strongest": null, "kinetic_energy_and_motion": "O 99%; stretches In–O"}, {"frequency_cm-1": 402, "symmetry": "E1", "area_percent_of_strongest": null, "kinetic_energy_and_motion": "O 99%; stretches In–O"}, {"frequency_cm-1": 441, "symmetry": "A1", "area_percent_of_strongest": null, "kinetic_energy_and_motion": "O 97%"}, {"frequency_cm-1": 464, "symmetry": "E1", "area_percent_of_strongest": null, "kinetic_energy_and_motion": "O 92%; stretches In–O"}, {"frequency_cm-1": 467, "symmetry": "E2", "area_percent_of_strongest": null, "kinetic_energy_and_motion": "O 93%; stretches In–O"}, {"frequency_cm-1": 498, "symmetry": "E2", "area_percent_of_strongest": null, "kinetic_energy_and_motion": "O 96%; stretches In–O"}, {"frequency_cm-1": 498, "symmetry": "E1", "area_percent_of_strongest": null, "kinetic_energy_and_motion": "O 97%; stretches In–O"}, {"frequency_cm-1": 537, "symmetry": "E1", "area_percent_of_strongest": null, "kinetic_energy_and_motion": "O 92%; stretches In–O"}, {"frequency_cm-1": 538, "symmetry": "E2", "area_percent_of_strongest": null, "kinetic_energy_and_motion": "O 93%; stretches In–O"}, {"frequency_cm-1": 538, "symmetry": "A1", "area_percent_of_strongest": null, "kinetic_energy_and_motion": "O 96%; stretches In–O"}, {"frequency_cm-1": 582, "symmetry": "E2", "area_percent_of_strongest": null, "kinetic_energy_and_motion": "O 100%; stretches In–O"}, {"frequency_cm-1": 583, "symmetry": "E1", "area_percent_of_strongest": null, "kinetic_energy_and_motion": "O 100%; stretches In–O"}, {"frequency_cm-1": 598, "symmetry": "A1", "area_percent_of_strongest": null, "kinetic_energy_and_motion": "O 100%; stretches In–O"}], "optical_modes_by_where_symmetry_allows_them": {"Raman": "15E2", "Raman and infrared": "9A1 + 14E1", "neither Raman nor infrared": "5A2 + 5B1 + 10B2"}, "mean_electronic_permittivity_in_PBEsol": null}, "structure": {"cell": {"a": 6.358, "c": 12.344}, "sites": [["Gd", "2a", 0, 0, 0], ["Gd", "4b", "1/3", "2/3", 0.0363], ["In", "6c", 0.3335, 0, 0.2708], ["O", "2a", 0, 0, 0.3], ["O", "4b", "1/3", "2/3", 0.2452], ["O", "6c", 0.3065, 0, 0.101], ["O", "6c", 0.3611, 0, 0.4392]], "relaxed_in": "r²SCAN", "starting_structure": "a measured one from the Crystallography Open Database"}, "ground_state": {"method": "r²SCAN", "program": "dft", "energy_above_hull_meV_per_atom": 0, "magnetic_order": "ferrimagnetic", "kind_of_order_is_decided_in_this_method": false}, "notes_on_the_results": {"notes": ["By the unsettled areas, the line of largest area, at 598 cm⁻¹ and of symmetry A1, has an efficiency of 369 × 10⁻⁹ per cm and steradian, and 43% of the area of all the transverse lines. Together, they have 861 × 10⁻⁹ per cm and steradian.", "In the vibration at 598 cm⁻¹, with the largest move of an atom taken as 0.1 Å, the first-order changes of length include 0.00 to +0.10 Å for In–O (2.09 to 2.15 Å long, and changing most at 2.09) and −0.05 to −0.01 Å for Gd–O (2.31 to 2.58 Å long, and changing most at 2.36).", "With a least direct gap of only 1.95 eV in PBEsol, the Raman strengths are rough, and in our test a gap of 1.2 eV gave ZnO the wrong strongest line. They grow fast as a gap narrows, so any error in the gap shows in them, and a laser of 2.33 eV that is near the real gap, or above it, gives other strengths, by resonance.", "A separate calculation of its harmonic spectrum, by frozen waves, found no imaginary mode at its own wavevectors.", "The remaining notes are on the crystal's structure and ground state.", "Learned potentials relaxed some other structures of this formula and put them higher, and DFT didn't calculate them, so one may still be lower.", "The magnetic order is undecided, since the lowest states are too close to rank with confidence.", "The gap depends on the order: in r²SCAN and on the same k-points, another state, with opposed spins and no net moment, has a gap that is 0.12 eV wider."]}, "run_times": {"this_property": ["r²SCAN finite-difference Γ-point phonons with their ground state (30 atoms, 75 k-points, spin-polarised): 14 min on 16 vCPUs (AMD EPYC).", "PBEsol single point, 4 runs (30 atoms, spin-polarised): from 30 s (32 k-points) to 68 s (108 k-points) on 4 vCPUs (AMD EPYC), summing to 3.0 min.", "PBEsol DFPT Raman tensors and χ⁽²⁾ with their ground state (30 atoms, 32 k-points, 144-point k-mesh for the field's response in a reduced basis, spin-polarised): 44 min on 32 vCPUs (AMD EPYC).", "PBEsol DFPT permittivity and Born charges with their ground state (30 atoms, 75 k-points, 144-point k-mesh for the field's response in a reduced basis, spin-polarised): 9.3 min on 16 vCPUs (AMD EPYC).", "PBEsol single point with band energies, 2 runs (30 atoms, 108 k-points, spin-polarised): 37 s (bands at 18 k-points) and 46 s (bands at 39 k-points) on 16 vCPUs (AMD EPYC).", "Together these used 31 vCPU-hours."]}}